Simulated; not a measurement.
{"material": "IrO₂ on InAs(001)", "family": "semiconductors under one contact", "design": {"semiconductor": "InAs", "face": "(001)", "contact": "IrO2"}, "name": "IrO₂ on InAs(001)", "semiconductor": "InAs", "semiconductor_face": "(001)", "contact": "IrO2", "contact_structure": "rutile type", "contact_space_group": "P4_2/mnm", "spin": "none, so any magnetic order is left out", "terminating_element": null, "segregated_element": null, "method": "Periodic cells of alternating semiconductor and contact, each with two interfaces and its own orientation of the contact, which takes the strain. The learned potential PET-MAD chose each cell's endings and arrangement. Our DFT code then relaxed all but the semiconductor's middle in r²SCAN (PAW, 480 eV). A barrier joins r²SCAN's Fermi level to the bulk's HSE06 band edges through the electrostatic potential in that middle, with spin–orbit coupling in the valence edge. It and the interface energy are means of the cell's two interfaces. The interface energy is against the bulk semiconductor and the strained contact, whose strain energy is the learned potential's, at the chemical potentials given, which are in the middle of any range that is left free, and against the pure element for any added atoms. That with no reservoir has each cell at the potentials that favour it least, of those that the two crystals allow. A relaxation has settled once its forces are under 0.12 eV/Å and the next step promises under 0.03 eV, or once they are under 0.35 eV/Å and two steps have gained under 0.03 eV.", "check_against_measurements": {"summary": "The calculated electron barriers were compared with 84 published values, for cleanly laid metals and a few silicides on 16 semiconductors, and their difference between two semiconductors under one contact was 0.42 eV off (root mean square), or 0.38 eV without two partly finished cases. Diamond, SiC, GaN and ZnO were then set aside, as their barriers had been 0.6 to 1.2 eV off in separate checks of changing the contact, and on the other eleven it was 0.30 eV off, against 0.58 eV for predicting none, with barriers that were 0.16 eV too low on average, and nearly 0.4 eV on ZnS, ZnTe and CdTe. The difference between two contacts on one III–V crystal was worse than predicting none, and so was that between two nitrides or other such compounds on Si or Ge. On Ge, counting a later comparison, six of the seven contacts that were calculated under 0.35 eV measure 0.49 to 0.60. The ordered alloys, InAs, GaSb, AlSb, AlP, BP, BAs, BeTe, CdSe, the polar faces of CdS, compound contacts on any of these but Si and Ge, hole barriers, interface energies and the effect of changing the face are unchecked.", "properties": {"electron barrier": {"bar": "missed, with an error in a change of 0.42 eV, against a bar of 0.40 and 1.50 for predicting no change, once two partly finished cases are counted", "least_change_taken_as_resolved": "0.45 eV"}}, "failed": {"a barrier's change between two contacts on one III–V crystal": "an error in a change of 0.22 eV, against a bar of 0.40 and 0.17 for predicting no change", "a barrier's change between two nitrides or other such compounds on Si or Ge": "an error in a change of 0.36 eV, against a bar of 0.40 and 0.26 for predicting no change"}}, "notes": ["arsenic's chemical potential is against its layers as r²SCAN relaxed them, which lie much further apart than in grey arsenic", "every interface is clean and at 0 K; the search lets the outer 3 to 4 Å of each crystal mix, which for a reactive metal can take up most or all of the contact, as that may be only 11 Å thick", "the search is short and can miss the lowest arrangement, and the barriers have no image lowering or band bending", "the k-mesh is shifted to leave out the zone's centre, so states at a band's very edge aren't sampled; a negative barrier means that the Fermi level lies in the band, and its size is rough", "VASP supplied the band edges' small steps from the k-mesh to the true extrema, and the spin–orbit shift"], "caution": "Some of these results are doubtful; see the notes after them.", "electron_barrier_eV": -0.22, "hole_barrier_eV": 0.47, "hse06_band_gap_eV": 0.25, "interface_energy_J_per_m2": -1.24, "interface_energy_with_no_reservoir_J_per_m2": 0.33, "values_are": "means over the cells", "cells_without_a_result": 0, "barrier_standard_error_eV": 0.29, "barrier_standard_error_is": "from the difference between a cell's two interfaces", "chemical_potentials_against_the_elements_eV": {"In": -0.39, "As": -0.39, "Ir": -1.42, "O": -0.71}, "cells": [{"contact_face": "(100)", "contact_strains_percent": [2.1, -3.4], "area_angstrom2": 56.0, "formula": "As23In25Ir20O51", "electron_barrier_eV": -0.16, "hole_barrier_eV": 0.41, "interface_energy_J_per_m2": -1.09, "rough_electron_barriers_at_the_semiconductors_upper_and_lower_faces_from_the_field_in_its_middle_eV": [0.39, -0.72], "k_mesh": [6, 4, 1], "largest_force_eV_per_angstrom": 0.109, "relaxation_settled": true, "thickest_mixed_layer_angstrom": 2.0, "contact_atoms": 71, "contact_atoms_over_3.6_angstrom_from_the_semiconductors": 42, "structure_from_the_learned_potential": {"lattice_angstrom": [[4.319, 4.319, 0.0], [-8.638, 4.319, 0.0], [-0.074, -0.073, 37.222]], "species": ["O", "O", "O", "O", "O", "O", "O", "O", "Ir", "Ir", "Ir", "Ir", "O", "O", "O", "O", "O", "O", "O", "O", "In", "In", "In", "In", "O", "As", "As", "As", "In", "In", "In", "As", "As", "As", "In", "In", "In", "As", "As", "As", "In", "In", "In", "As", "As", "As", "In", "In", "In", "As", "As", "As", "In", "In", "In", "As", "As", "As", "In", "In", "In", "As", "As", "As", "As", "O", "O", "In", "In", "In", "As", "O", "O", "O", "O", "O", "O", "O", "O", "Ir", "Ir", "Ir", "Ir", "O", "O", "O", "O", "O", "O", "O", "O", "Ir", "Ir", "Ir", "Ir", "O", "O", "O", "O", "O", "O", "O", "O", "Ir", "Ir", "Ir", "Ir", "O", "O", "O", "O", "O", "O", "O", "O", "Ir", "Ir", "Ir", "Ir"], "cartesian_positions_angstrom": [[-0.446, 1.374, -16.026], [1.708, 3.523, -16.022], [-3.692, 4.62, -16.015], [-1.539, 6.762, -15.991], [-3.154, 1.918, -15.45], [-4.231, 7.286, -15.42], [-6.394, 5.142, -15.413], [-0.981, 4.068, -15.4], [0.493, 0.419, -14.598], [-2.768, 3.65, -14.58], [2.629, 2.571, -14.577], [-0.543, 5.837, -14.547], [-4.494, 3.263, -13.826], [3.062, 4.332, -13.808], [0.9, 2.157, -13.697], [-2.258, 5.341, -13.632], [-1.982, 2.819, -13.044], [0.379, 5.027, -12.986], [-7.382, 3.98, -12.959], [-5.328, 6.072, -12.899], [-3.419, 6.392, -12.291], [-1.989, 0.963, -12.118], [-0.848, 3.955, -11.762], [-7.079, 5.697, -11.707], [-0.384, 2.033, -11.034], [2.181, 3.65, -10.056], [-2.315, 5.596, -10.018], [-6.399, 3.833, -9.798], [4.269, 4.342, -8.524], [-4.303, 4.487, -8.333], [0.296, 4.354, -8.36], [-4.336, 6.598, -6.82], [-0.037, 2.157, -6.941], [0.061, 6.538, -6.928], [-2.16, 2.16, -5.344], [-2.16, 6.478, -5.344], [2.16, 2.16, -5.344], [-2.16, 4.319, -3.818], [-6.478, 4.319, -3.818], [2.16, 4.319, -3.818], [-4.319, 8.638, -2.29], [0.0, 4.319, -2.29], [-4.319, 4.319, -2.29], [0.0, 2.16, -0.764], [-4.319, 2.16, -0.764], [-4.319, 6.478, -0.764], [-2.16, 6.478, 0.764], [-6.478, 6.478, 0.764], [-2.16, 2.16, 0.764], [-6.478, 4.319, 2.29], [2.16, 4.319, 2.29], [-2.16, 4.319, 2.29], [0.0, 4.319, 3.818], [-4.319, 4.319, 3.818], [0.0, 0.0, 3.818], [-4.319, 2.16, 5.344], [-4.319, 6.478, 5.344], [0.0, 2.16, 5.344], [-6.478, 6.189, 6.88], [-2.139, 2.274, 6.862], [-2.166, 6.603, 6.865], [2.009, 4.241, 8.167], [-2.288, 4.43, 8.374], [-6.663, 4.229, 8.7], [-0.108, 4.776, 9.282], [-5.056, 4.206, 9.451], [-2.02, 2.296, 10.326], [-4.059, 2.844, 10.691], [2.748, 4.577, 10.653], [-0.234, 3.041, 11.258], [-3.26, 6.196, 11.408], [-0.205, 1.07, 11.941], [1.789, 3.269, 11.936], [-1.609, 6.546, 12.0], [-3.604, 4.558, 12.037], [-3.394, 1.962, 12.634], [-4.175, 7.112, 12.719], [-6.375, 5.01, 12.855], [-1.08, 4.004, 12.867], [2.617, 2.445, 13.538], [0.527, 0.299, 13.557], [-0.691, 5.763, 13.636], [-2.837, 3.603, 13.647], [3.03, 4.232, 14.377], [0.849, 2.086, 14.373], [-4.594, 3.195, 14.453], [-2.39, 5.306, 14.551], [0.321, 4.799, 15.005], [-1.866, 2.6, 15.006], [-5.096, 5.87, 15.047], [-7.255, 3.698, 15.063], [-5.518, 4.129, 15.886], [-0.108, 3.04, 15.827], [-3.36, 6.285, 15.898], [2.065, 5.186, 15.825], [-0.525, 1.301, 16.69], [-3.787, 4.552, 16.741], [1.627, 3.457, 16.692], [-1.626, 6.714, 16.742], [-6.481, 5.091, 17.285], [-1.078, 4.004, 17.242], [-4.333, 7.26, 17.276], [-3.23, 1.839, 17.246], [0.423, 0.349, 18.123], [-2.803, 3.572, 18.116], [2.579, 2.506, 18.123], [-0.642, 5.731, 18.114], [0.85, 2.078, 18.974], [-2.372, 5.304, 18.976], [3.011, 4.236, 18.973], [-4.533, 3.14, 18.98], [-7.25, 3.693, 19.531], [-1.838, 2.612, 19.521], [-5.084, 5.854, 19.526], [0.322, 4.767, 19.519], [-5.508, 4.116, 20.383], [-0.109, 3.044, 20.385], [-3.346, 6.276, 20.38], [2.056, 5.199, 20.374]]}, "structure_relaxed_in_r2scan": {"lattice_angstrom": [[4.319, 4.319, 0.0], [-8.638, 4.319, 0.0], [-0.07, -0.094, 37.218]], "species": ["O", "O", "O", "O", "O", "O", "O", "O", "Ir", "Ir", "Ir", "Ir", "O", "O", "O", "O", "O", "O", "O", "O", "In", "In", "In", "In", "O", "As", "As", "As", "In", "In", "In", "As", "As", "As", "In", "In", "In", "As", "As", "As", "In", "In", "In", "As", "As", "As", "In", "In", "In", "As", "As", "As", "In", "In", "In", "As", "As", "As", "In", "In", "In", "As", "As", "As", "As", "O", "O", "In", "In", "In", "As", "O", "O", "O", "O", "O", "O", "O", "O", "Ir", "Ir", "Ir", "Ir", "O", "O", "O", "O", "O", "O", "O", "O", "Ir", "Ir", "Ir", "Ir", "O", "O", "O", "O", "O", "O", "O", "O", "Ir", "Ir", "Ir", "Ir", "O", "O", "O", "O", "O", "O", "O", "O", "Ir", "Ir", "Ir", "Ir"], "cartesian_positions_angstrom": [[-0.456, 1.394, -16.008], [1.703, 3.545, -16.001], [-3.696, 4.635, -16.004], [-1.536, 6.777, -15.985], [-3.162, 1.942, -15.453], [-4.221, 7.298, -15.417], [-6.397, 5.159, -15.407], [-0.998, 4.097, -15.378], [0.501, 0.429, -14.595], [-2.766, 3.662, -14.578], [2.646, 2.576, -14.575], [-0.54, 5.846, -14.544], [-4.471, 3.253, -13.801], [3.073, 4.336, -13.804], [0.908, 2.174, -13.691], [-2.239, 5.338, -13.609], [-1.957, 2.798, -13.051], [0.401, 5.039, -12.968], [-7.365, 3.994, -12.948], [-5.294, 6.08, -12.89], [-3.389, 6.414, -12.284], [-1.973, 0.953, -12.106], [-0.808, 3.92, -11.8], [-7.051, 5.703, -11.721], [-0.364, 2.008, -11.028], [2.177, 3.637, -10.03], [-2.278, 5.552, -9.997], [-6.388, 3.783, -9.789], [4.277, 4.34, -8.521], [-4.275, 4.479, -8.346], [0.243, 4.35, -8.398], [-4.344, 6.588, -6.815], [-0.038, 2.16, -6.936], [0.058, 6.534, -6.926], [-2.16, 2.16, -5.344], [-2.16, 6.478, -5.344], [2.16, 2.16, -5.344], [-2.16, 4.319, -3.818], [-6.478, 4.319, -3.818], [2.16, 4.319, -3.818], [-4.319, 8.638, -2.29], [0.0, 4.319, -2.29], [-4.319, 4.319, -2.29], [0.0, 2.16, -0.764], [-4.319, 2.16, -0.764], [-4.319, 6.478, -0.764], [-2.16, 6.478, 0.764], [-6.478, 6.478, 0.764], [-2.16, 2.16, 0.764], [-6.478, 4.319, 2.29], [2.16, 4.319, 2.29], [-2.16, 4.319, 2.29], [0.0, 4.319, 3.818], [-4.319, 4.319, 3.818], [0.0, 0.0, 3.818], [-4.319, 2.16, 5.344], [-4.319, 6.478, 5.344], [0.0, 2.16, 5.344], [-6.479, 6.186, 6.894], [-2.137, 2.292, 6.863], [-2.169, 6.659, 6.868], [2.046, 4.254, 8.171], [-2.268, 4.458, 8.36], [-6.67, 4.238, 8.749], [-0.096, 4.788, 9.273], [-5.045, 4.158, 9.436], [-2.027, 2.31, 10.363], [-4.055, 2.843, 10.72], [2.715, 4.593, 10.689], [-0.247, 3.05, 11.276], [-3.272, 6.212, 11.448], [-0.219, 1.073, 11.962], [1.764, 3.289, 11.981], [-1.624, 6.56, 12.029], [-3.633, 4.57, 12.061], [-3.397, 1.96, 12.663], [-4.176, 7.107, 12.774], [-6.397, 5.026, 12.859], [-1.104, 4.022, 12.882], [2.61, 2.439, 13.566], [0.522, 0.299, 13.586], [-0.704, 5.775, 13.658], [-2.855, 3.612, 13.662], [3.045, 4.211, 14.378], [0.844, 2.082, 14.393], [-4.591, 3.192, 14.477], [-2.397, 5.31, 14.564], [0.328, 4.789, 15.008], [-1.858, 2.592, 15.007], [-5.098, 5.866, 15.068], [-7.253, 3.702, 15.086], [-5.518, 4.124, 15.902], [-0.104, 3.03, 15.835], [-3.361, 6.283, 15.912], [2.073, 5.172, 15.825], [-0.529, 1.3, 16.706], [-3.794, 4.554, 16.762], [1.623, 3.456, 16.709], [-1.632, 6.717, 16.765], [-6.484, 5.09, 17.294], [-1.076, 4.0, 17.245], [-4.337, 7.262, 17.282], [-3.23, 1.835, 17.251], [0.421, 0.347, 18.135], [-2.799, 3.566, 18.126], [2.579, 2.505, 18.135], [-0.638, 5.724, 18.126], [0.854, 2.074, 18.991], [-2.363, 5.292, 18.996], [3.014, 4.232, 18.992], [-4.527, 3.135, 18.995], [-7.239, 3.687, 19.532], [-1.83, 2.604, 19.524], [-5.076, 5.847, 19.526], [0.329, 4.757, 19.522], [-5.507, 4.114, 20.393], [-0.119, 3.049, 20.408], [-3.344, 6.272, 20.387], [2.052, 5.197, 20.385]]}}, {"contact_face": "(001)", "contact_strains_percent": [-3.8, -3.8], "area_angstrom2": 37.3, "formula": "As15In16Ir10O32", "electron_barrier_eV": -0.27, "hole_barrier_eV": 0.52, "interface_energy_J_per_m2": -1.39, "rough_electron_barriers_at_the_semiconductors_upper_and_lower_faces_from_the_field_in_its_middle_eV": [-0.07, -0.47], "k_mesh": [4, 4, 1], "largest_force_eV_per_angstrom": 0.067, "relaxation_settled": true, "thickest_mixed_layer_angstrom": 2.2, "contact_atoms": 42, "contact_atoms_over_3.6_angstrom_from_the_semiconductors": 17, "structure_from_the_learned_potential": {"lattice_angstrom": [[4.319, 4.319, 0.0], [-4.319, 4.319, 0.0], [-3.085, -0.224, 34.51]], "species": ["Ir", "Ir", "O", "O", "O", "O", "O", "O", "Ir", "O", "Ir", "O", "O", "In", "O", "O", "In", "As", "O", "In", "In", "As", "As", "In", "In", "As", "As", "In", "In", "As", "As", "In", "In", "As", "As", "In", "In", "As", "As", "In", "In", "As", "As", "In", "In", "O", "O", "O", "O", "As", "As", "O", "O", "O", "O", "Ir", "Ir", "O", "O", "O", "O", "O", "O", "Ir", "Ir", "O", "O", "Ir", "Ir", "O", "O", "O", "O"], "cartesian_positions_angstrom": [[0.073, 4.543, -14.618], [0.066, 0.234, -14.621], [-1.291, 5.858, -14.702], [1.364, 3.134, -14.685], [1.329, 7.431, -14.633], [-1.197, 1.674, -14.62], [3.48, 3.744, -13.111], [0.993, 5.244, -13.01], [2.19, 2.331, -13.1], [-0.856, 3.86, -13.02], [-2.109, 2.413, -13.013], [-3.443, 5.302, -12.964], [1.113, 7.24, -11.353], [0.294, 4.157, -11.238], [2.031, 2.88, -11.274], [-1.029, 2.078, -11.231], [3.881, 4.314, -11.128], [1.995, 6.644, -9.914], [-2.168, 3.921, -9.107], [-0.135, 4.393, -8.449], [-4.291, 4.375, -8.376], [0.031, 2.213, -6.886], [-0.027, 6.505, -6.876], [-2.16, 2.16, -5.344], [2.16, 2.16, -5.344], [-2.16, 4.319, -3.818], [2.16, 4.319, -3.818], [4.319, 4.319, -2.29], [0.0, 4.319, -2.29], [0.0, 2.16, -0.764], [0.0, 6.478, -0.764], [-2.16, 2.16, 0.764], [2.16, 2.16, 0.764], [-2.16, 4.319, 2.29], [2.16, 4.319, 2.29], [4.319, 4.319, 3.818], [0.0, 4.319, 3.818], [0.0, 2.16, 5.344], [0.0, 6.478, 5.344], [2.134, 6.54, 6.872], [-2.148, 6.417, 6.846], [-1.958, 4.331, 8.419], [2.235, 4.303, 8.334], [0.125, 0.294, 9.757], [0.337, 4.302, 10.138], [-0.116, 2.284, 10.87], [-1.081, 5.506, 11.09], [2.098, 5.094, 11.433], [0.395, 7.756, 11.452], [-1.148, 1.797, 12.214], [-0.54, 6.608, 12.257], [-1.713, 2.992, 13.321], [2.622, 2.933, 13.358], [-0.07, 1.163, 13.41], [0.225, 5.708, 13.514], [-0.844, 2.149, 14.965], [-0.826, 6.47, 15.015], [0.418, 3.476, 15.082], [-2.105, 5.16, 15.096], [2.218, 5.143, 15.112], [0.415, 7.812, 15.13], [-0.003, 1.382, 16.609], [0.003, 5.704, 16.645], [-2.997, 4.326, 16.595], [1.306, 4.309, 16.591], [-1.668, 2.961, 16.608], [2.604, 2.914, 16.638], [-0.85, 6.483, 18.258], [-0.848, 2.152, 18.206], [0.463, 7.868, 18.224], [0.466, 3.535, 18.222], [-2.149, 5.086, 18.236], [2.143, 5.098, 18.221]]}, "structure_relaxed_in_r2scan": {"lattice_angstrom": [[4.319, 4.319, 0.0], [-4.319, 4.319, 0.0], [-3.07, -0.264, 34.494]], "species": ["Ir", "Ir", "O", "O", "O", "O", "O", "O", "Ir", "O", "Ir", "O", "O", "In", "O", "O", "In", "As", "O", "In", "In", "As", "As", "In", "In", "As", "As", "In", "In", "As", "As", "In", "In", "As", "As", "In", "In", "As", "As", "In", "In", "As", "As", "In", "In", "O", "O", "O", "O", "As", "As", "O", "O", "O", "O", "Ir", "Ir", "O", "O", "O", "O", "O", "O", "Ir", "Ir", "O", "O", "Ir", "Ir", "O", "O", "O", "O"], "cartesian_positions_angstrom": [[0.061, 4.588, -14.625], [0.038, 0.275, -14.638], [-1.318, 5.898, -14.73], [1.37, 3.191, -14.698], [1.31, 7.48, -14.66], [-1.255, 1.683, -14.636], [3.472, 3.76, -13.135], [0.912, 5.332, -12.989], [2.18, 2.361, -13.132], [-0.863, 3.885, -13.047], [-2.136, 2.464, -13.04], [-3.492, 5.363, -13.023], [1.219, 7.522, -11.404], [0.229, 4.145, -11.248], [1.986, 2.936, -11.296], [-1.045, 2.088, -11.226], [3.778, 4.315, -11.125], [1.916, 6.705, -9.986], [-2.181, 3.858, -9.008], [-0.137, 4.376, -8.467], [-4.324, 4.36, -8.365], [0.036, 2.216, -6.877], [-0.025, 6.482, -6.866], [-2.16, 2.16, -5.344], [2.16, 2.16, -5.344], [-2.16, 4.319, -3.818], [2.16, 4.319, -3.818], [4.319, 4.319, -2.29], [0.0, 4.319, -2.29], [0.0, 2.16, -0.764], [0.0, 6.478, -0.764], [-2.16, 2.16, 0.764], [2.16, 2.16, 0.764], [-2.16, 4.319, 2.29], [2.16, 4.319, 2.29], [4.319, 4.319, 3.818], [0.0, 4.319, 3.818], [0.0, 2.16, 5.344], [0.0, 6.478, 5.344], [2.136, 6.531, 6.881], [-2.144, 6.406, 6.862], [-1.95, 4.318, 8.442], [2.232, 4.299, 8.346], [0.122, 0.299, 9.766], [0.348, 4.307, 10.176], [-0.102, 2.291, 10.884], [-1.071, 5.558, 11.058], [2.142, 5.099, 11.406], [0.416, 7.765, 11.455], [-1.127, 1.792, 12.234], [-0.54, 6.631, 12.26], [-1.719, 2.981, 13.329], [2.637, 2.969, 13.368], [-0.054, 1.166, 13.431], [0.2, 5.693, 13.5], [-0.841, 2.155, 14.975], [-0.826, 6.471, 15.014], [0.457, 3.468, 15.021], [-2.114, 5.15, 15.048], [2.189, 5.151, 15.06], [0.451, 7.802, 15.078], [-0.021, 1.376, 16.589], [-0.012, 5.7, 16.628], [-3.0, 4.327, 16.562], [1.311, 4.312, 16.553], [-1.647, 2.977, 16.59], [2.629, 2.926, 16.616], [-0.852, 6.484, 18.239], [-0.851, 2.154, 18.181], [0.472, 7.864, 18.199], [0.471, 3.533, 18.186], [-2.162, 5.1, 18.207], [2.132, 5.109, 18.19]]}}], "notes_on_the_results": {"notes": ["at electron barriers under 0.11 eV the Fermi level is inside r²SCAN's own conduction band, whose electrons may hold the barrier up", "at hole barriers under 0.05 eV the Fermi level is inside r²SCAN's own valence band, whose holes may hold the barrier up", "in all of its cells the two crystals have mixed, so the interface isn't abrupt: the barrier there is that of the mixed layer found, and not of the contact's own crystal and face, and the interface energy includes the heat of that reaction, as far as this thin cell and short search let it go", "the search could add or remove atoms at the chemical potentials given, as if from a reservoir, and the interface energy includes what that gained; had the two crystals been their only source, with pure elements left over, the same cells would give 0.33 J/m², or less if those elements reacted in turn"]}, "run_times": ["structure search with the learned potential PET-MAD, 3 runs (73 to 119 atoms): 619 to 893 s each on 16 vCPUs (AMD EPYC).", "r²SCAN relaxation in our DFT code, 2 runs (73 to 119 atoms): 74 to 114 s each on 16 vCPUs (AMD EPYC).", "r²SCAN single point in our DFT code (119 atoms): 831 s on 16 vCPUs (AMD EPYC).", "r²SCAN single point in our DFT code (73 atoms): 52 s on 16 vCPUs (AMD EPYC)."]}